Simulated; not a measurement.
{"molecule": "IrF3Cl", "what": "How chlorotrifluoroiridium ionises, takes up an electron and breaks into ions, in the gas", "formula": "ClF3Ir", "about": "Each species is calculated as one molecule in vacuum, in its lowest form found. Molecules are chosen to fill series, and some have never been made.", "series": ["The ions of MF3Cl, in the gas", "The ions of IrF3X, in the gas", "The ions of IrFₙCl, in the gas", "The ions of IrF₄₋ₙClₙ, in the gas", "Ions by the loss of F from MF3Cl, in the gas", "Ions by the loss of F from IrF3X, in the gas", "Ions by the loss of F from IrFₙCl, in the gas", "Ions by the loss of F from IrF₄₋ₙClₙ, in the gas", "Ions by the loss of Cl from MF3Cl, in the gas", "Ions by the loss of X from IrF3X, in the gas", "Ions by the loss of Cl from IrFₙCl, in the gas", "Ions by the loss of Cl from IrF₄₋ₙClₙ, in the gas"], "method": {"program": "PySCF 2.15.1, with density fitting. Our own code converges most of its orbitals, by direct minimisation, moves the atoms, and does some of its sums in a faster order.", "structures": "Relaxed in ωB97X-D3(BJ) and def2-TZVP (def2-SVP on C and H past 12 atoms), with core potentials beyond Kr, and with diffuse s and p functions for an anion. Differences of its forces gave the harmonic vibrations. Hirshfeld's charges and spins rest on spherical, spin-restricted Hartree–Fock atoms in their ground configurations, with fractional fillings.", "search": "A neutral's shapes, conformers and spins were searched with the learned potential OrbMol-v2, and then with DFT. Each ion was relaxed in its likely spins, first in def2-SVP, from the neutral's structure, from forms that the potential proposed and, with up to 8 atoms, from stretched and bent ones. It's the lowest form that any start reached, even if its bonds changed. Other isomers weren't searched for, and may lie lower.", "energies": "Differences of single points on those structures, with all electrons and scalar relativity (X2C), in x2c-TZVPPall with diffuse s, p and d functions (on H, x2c-TZVPall with a diffuse s). Each electronic state is the lowest found in ωB97X-D3(BJ), and the other methods start from it. Open shells are unrestricted, and so is a singlet where that was found to lower it. The main method is ωB97M-V, whose VV10 term is added after convergence, and B2GP-PLYP is a double hybrid. Each species has the spin that is lowest in ωB97M-V, unless all three other functionals put another lower. PBE0, and r²SCAN more so, tend to spread a hole or an extra electron too widely, which makes such ions too stable. An anion counts only if it holds its electron, in ωB97M-V and at its own structure, since the energy of one that doesn't depends on the basis.", "CCSD(T)": "On BHandHLYP's determinant of the same state, in x2c-QZVPPall with diffuse s to f functions (on H, x2c-TZVPPall with diffuse s and p). The empty orbitals are cut to the natural ones with fillings over about 10⁻⁴, and MP2 adds the rest. The valence is correlated, with the outer core of groups 1 to 12 and the filled d shell of groups 13 and 14. It isn't extrapolated to a complete basis.", "shared_terms": "Every method's value includes the same spin–orbit shift, from two-component X2C with Boettger's screening, in a split-valence basis, with 30% exact and 70% non-collinear Slater exchange, whose spin part is scaled where a transition metal's spin would otherwise change. In tests that scaling itself lowered a state by up to 0.14 eV (2% of an ionisation energy), and which states had it isn't recorded. The shift can also miss much of a degenerate level's lowering, which matters most in small radicals of heavy metals. Adiabatic values and thresholds are for 0 K, with the same unscaled zero-point energies. Vertical ones have none. An affinity is positive where the anion lies below the neutral.", "neutrals_whose_search_was_refined_in_PBE0-D3(BJ)_in_dft": ["IrF3"]}, "checks_against_measurements": ["On 24 measured vertical ionisation energies of transition metals' compounds (d⁰ and d¹⁰ halides and oxides, metallocenes and two carbonyls), ωB97M-V is off by a mean of 0.22 eV (2.3%), which passes the limit of 5% that was set beforehand, as do its trends. It had no case like this one, so this counts as unchecked.", "On 23 measured adiabatic ionisation energies of transition metals' compounds (small oxides, carbonyls, Cp compounds and three monofluorides), ωB97M-V is off by a mean of 0.22 eV (2.9%), which passes the limit of 5% that was set beforehand, as do its trends. It had no case like this one, so this counts as unchecked.", "On 36 measured adiabatic electron affinities of transition metals' compounds (mostly oxides and carbonyls, with only two halides), ωB97M-V is off by a mean of 0.20 eV (9.8%), which passes the limit of 12% that was set beforehand, as do its trends. It had no case like this one, so this counts as unchecked.", "On 14 measured vertical detachment energies (two thirds of them of metal halides' closed-shell anions), ωB97M-V is off by a mean of 0.13 eV (2.7%), but that is too few to judge. It gave no value for 1 more. Its mean signed error is -2.0%, and its largest is 0.22 eV. Its differences between related molecules are 17% off, and 5 of the 5 that are clearly not zero have the right sign. The other methods' mean errors are PBE0-D3(BJ) 11.1% on 14, r²SCAN-D4 15.0% on 14, B2GP-PLYP-D3(BJ) 5.4% on 14, CCSD(T) 1.2% on 14.", "On 16 measured thresholds of dissociative ionisation (of halomethanes, three hydrides and three carbonyls), ωB97M-V is off by a mean of 0.25 eV (2.1%), which passes the limit of 3% that was set beforehand, as do its trends. It had no case like this one, so this counts as unchecked.", "Vertical affinities and the other thresholds have no check of their own."], "check_of_the_search": "120 of these molecules, of up to 25 atoms, were drawn at random and calculated again from other starts, with twice the search. Of 63 main-group ones, 59 kept their ionisation energies and adiabatic affinity within 0.05 eV (about 0.5% of an ionisation energy), and in 1 a value changed by over 0.2 eV or only one search found the ion. Of 57 with a transition metal, 54 kept their ionisation energies and adiabatic affinity within 0.05 eV (about 0.5% of an ionisation energy), and in none a value changed by over 0.2 eV or only one search found the ion.", "check_in_a_second_code": "Psi4 1.11 repeated ωB97M-V's single points for 56 small molecules drawn at random, from its own first guess and with no search for the electronic state. Of 99 adiabatic ionisation energies and affinities, 88 agree within 0.02 eV (about 0.2% of an ionisation energy, or 1% of an affinity), and 9 differ by over 0.1 eV. In 8 of those Psi4's total energies are the higher, as they would be if it stopped in a higher state. The median difference is 0.3 meV. ", "doubts": ["Some of these results are doubtful; see the notes after them."], "ionisation": {"vertical_ionisation_energy": {"eV": {"ωB97M-V": 12.01, "PBE0-D3(BJ)": 11.69, "r²SCAN-D4": 11.47, "B2GP-PLYP-D3(BJ)": 11.98, "CCSD(T)": 11.91}, "agreement": "They agree on its sign, and span 0.54 eV (4% of ωB97M-V's).", "of_which_eV": {"spin–orbit": -0.1}}, "adiabatic_ionisation_energy": {"eV": {"ωB97M-V": 11.44, "PBE0-D3(BJ)": 11.41, "r²SCAN-D4": 11.36, "B2GP-PLYP-D3(BJ)": 11.33, "CCSD(T)": 11.45}, "agreement": "They agree on its sign, and span 0.12 eV (1% of ωB97M-V's).", "of_which_eV": {"zero-point": -0.01, "spin–orbit": -0.25}}, "the_ion's_relaxation_from_the_neutral's_structure_in_ωB97M-V_eV": -0.41, "the_orbital_that_is_emptied_in_ωB97M-V": {"percent_on": {"Ir 5d": 75, "Ir 6s": 18, "F 2p": 5}, "rms_radius_Å": 1.2, "without_that_electron_it_is_a": "quintet"}}, "attachment": {"vertical_electron_affinity": {"eV": {"ωB97M-V": 4.22, "PBE0-D3(BJ)": 3.99, "r²SCAN-D4": 3.67, "B2GP-PLYP-D3(BJ)": 4.11, "CCSD(T)": 4.2}, "agreement": "They agree on its sign, and span 0.55 eV (13% of ωB97M-V's).", "of_which_eV": {"spin–orbit": 0.21}}, "adiabatic_electron_affinity": {"eV": {"ωB97M-V": 4.47, "PBE0-D3(BJ)": 4.2, "r²SCAN-D4": 3.91, "B2GP-PLYP-D3(BJ)": 4.35, "CCSD(T)": 4.45}, "agreement": "They agree on its sign, and span 0.56 eV (13% of ωB97M-V's).", "of_which_eV": {"zero-point": 0.03, "spin–orbit": 0.2}}, "anion's_vertical_detachment_energy": {"eV": {"ωB97M-V": 4.73, "PBE0-D3(BJ)": 4.47, "r²SCAN-D4": 4.11, "B2GP-PLYP-D3(BJ)": 4.59, "CCSD(T)": 4.68}, "agreement": "They agree on its sign, and span 0.62 eV (13% of ωB97M-V's).", "of_which_eV": {"spin–orbit": 0.19}}, "the_ion's_relaxation_from_the_neutral's_structure_in_ωB97M-V_eV": -0.24, "the_extra_electron's_orbital_in_the_relaxed_anion_in_ωB97M-V": {"percent_on": {"Ir 5d": 69, "Cl 3p": 19, "F 2p": 11}, "rms_radius_Å": 1.6, "without_that_electron_it_is_a": "quartet"}}, "breaking": {"a_threshold_is": "The least energy that an electron has to bring, for two parts at rest in their lowest forms. An ion can appear later than that, since no barrier or rate of breaking is calculated, and attachment happens only at the molecule's resonances, which aren't calculated either. A negative threshold means that the step gives out energy. To break a bond into neutrals or an ion pair, an electron usually has to excite the molecule first, which can take several eV more than the energy given. Only the breaks that are listed were calculated, and another, such as one within a ligand or the loss of H2 or HX, may need less.", "breaks": [{"parts": [{"species": "IrF2Cl", "name": "chlorodifluoroiridium", "spins": {"IrF2Cl": "triplet", "IrF2Cl⁺": "quartet", "IrF2Cl⁻": "doublet"}, "in_ωB97M-V_eV": {"adiabatic ionisation energy": 10.5, "adiabatic electron affinity": 3.2}}, {"species": "F", "name": "fluorine atom", "spins": {"F": "doublet", "F⁺": "triplet", "F⁻": "singlet"}, "in_ωB97M-V_eV": {"adiabatic ionisation energy": 17.43, "adiabatic electron affinity": 3.34}}], "thresholds": [{"bond dissociation energy at 0 K": "IrF3Cl → IrF2Cl + F", "eV": {"ωB97M-V": 3.37, "PBE0-D3(BJ)": 3.48, "r²SCAN-D4": 3.95, "B2GP-PLYP-D3(BJ)": 3.42, "CCSD(T)": 3.41}, "agreement": "They agree on its sign, and span 0.58 eV (17% of ωB97M-V's).", "of_which_eV": {"zero-point": -0.07, "spin–orbit": -0.08}}, {"dissociative ionisation": "e⁻ + IrF3Cl → IrF2Cl⁺ + F + 2 e⁻", "eV": {"ωB97M-V": 13.87, "PBE0-D3(BJ)": 13.79, "r²SCAN-D4": 14.01, "B2GP-PLYP-D3(BJ)": 13.74, "CCSD(T)": 13.86}, "agreement": "They agree on its sign, and span 0.27 eV (2% of ωB97M-V's).", "of_which_eV": {"zero-point": -0.06, "spin–orbit": -0.04}, "dissociation_energy_of_IrF3Cl⁺_into_these_in_ωB97M-V_eV": 2.43}, {"dissociative ionisation": "e⁻ + IrF3Cl → IrF2Cl + F⁺ + 2 e⁻", "eV": {"ωB97M-V": 20.8, "PBE0-D3(BJ)": 20.91, "r²SCAN-D4": 21.47, "B2GP-PLYP-D3(BJ)": 20.79, "CCSD(T)": 20.73}, "agreement": "They agree on its sign, and span 0.74 eV (4% of ωB97M-V's).", "of_which_eV": {"zero-point": -0.07, "spin–orbit": -0.08}, "dissociation_energy_of_IrF3Cl⁺_into_these_in_ωB97M-V_eV": 9.35}, {"dissociative attachment": "e⁻ + IrF3Cl → IrF2Cl⁻ + F", "eV": {"ωB97M-V": 0.17, "PBE0-D3(BJ)": 0.51, "r²SCAN-D4": 1.12, "B2GP-PLYP-D3(BJ)": 0.32, "CCSD(T)": 0.25}, "agreement": "They agree on its sign, and span 0.95 eV (559% of ωB97M-V's).", "of_which_eV": {"zero-point": -0.1, "spin–orbit": -0.21}, "dissociation_energy_of_IrF3Cl⁻_into_these_in_ωB97M-V_eV": 4.64}, {"dissociative attachment": "e⁻ + IrF3Cl → IrF2Cl + F⁻", "eV": {"ωB97M-V": 0.03, "PBE0-D3(BJ)": 0.26, "r²SCAN-D4": 0.66, "B2GP-PLYP-D3(BJ)": 0.07, "CCSD(T)": 0.06}, "agreement": "They leave its sign open, as one is within 0.05 eV of zero, and span 0.63 eV.", "of_which_eV": {"zero-point": -0.07, "spin–orbit": -0.08}, "dissociation_energy_of_IrF3Cl⁻_into_these_in_ωB97M-V_eV": 4.51}, {"ion pair": "e⁻ + IrF3Cl → IrF2Cl⁺ + F⁻ + e⁻", "eV": {"ωB97M-V": 10.54, "PBE0-D3(BJ)": 10.57, "r²SCAN-D4": 10.72, "B2GP-PLYP-D3(BJ)": 10.39, "CCSD(T)": 10.52}, "agreement": "They agree on its sign, and span 0.33 eV (3% of ωB97M-V's).", "of_which_eV": {"zero-point": -0.06, "spin–orbit": -0.04}}]}, {"parts": [{"species": "IrF3", "name": "iridium trifluoride", "spins": {"IrF3": "triplet", "IrF3⁺": "doublet", "IrF3⁻": "quartet"}, "in_ωB97M-V_eV": {"adiabatic ionisation energy": 10.84, "adiabatic electron affinity": 2.95}}, {"species": "Cl", "name": "chlorine atom", "spins": {"Cl": "doublet", "Cl⁺": "triplet", "Cl⁻": "singlet"}, "in_ωB97M-V_eV": {"adiabatic ionisation energy": 12.99, "adiabatic electron affinity": 3.59}}], "thresholds": [{"bond dissociation energy at 0 K": "IrF3Cl → IrF3 + Cl", "eV": {"ωB97M-V": 2.78, "PBE0-D3(BJ)": 3.01, "r²SCAN-D4": 3.35, "B2GP-PLYP-D3(BJ)": 2.89, "CCSD(T)": 2.83}, "agreement": "They agree on its sign, and span 0.57 eV (21% of ωB97M-V's).", "of_which_eV": {"zero-point": -0.06, "spin–orbit": -0.21}}, {"dissociative ionisation": "e⁻ + IrF3Cl → IrF3⁺ + Cl + 2 e⁻", "eV": {"ωB97M-V": 13.62, "PBE0-D3(BJ)": 13.75, "r²SCAN-D4": 13.98, "B2GP-PLYP-D3(BJ)": 13.63, "CCSD(T)": 13.66}, "agreement": "They agree on its sign, and span 0.36 eV (3% of ωB97M-V's).", "of_which_eV": {"zero-point": -0.04, "spin–orbit": -0.45}, "dissociation_energy_of_IrF3Cl⁺_into_these_in_ωB97M-V_eV": 2.17}, {"dissociative ionisation": "e⁻ + IrF3Cl → IrF3 + Cl⁺ + 2 e⁻", "eV": {"ωB97M-V": 15.76, "PBE0-D3(BJ)": 15.99, "r²SCAN-D4": 16.38, "B2GP-PLYP-D3(BJ)": 15.77, "CCSD(T)": 15.73}, "agreement": "They agree on its sign, and span 0.65 eV (4% of ωB97M-V's).", "of_which_eV": {"zero-point": -0.06, "spin–orbit": -0.18}, "dissociation_energy_of_IrF3Cl⁺_into_these_in_ωB97M-V_eV": 4.32}, {"dissociative attachment": "e⁻ + IrF3Cl → IrF3⁻ + Cl", "eV": {"ωB97M-V": -0.17, "PBE0-D3(BJ)": 0.18, "r²SCAN-D4": 0.58, "B2GP-PLYP-D3(BJ)": -0.06, "CCSD(T)": -0.18}, "agreement": "They disagree on its sign, and span 0.76 eV (447% of ωB97M-V's).", "of_which_eV": {"zero-point": -0.09, "spin–orbit": -0.15}, "dissociation_energy_of_IrF3Cl⁻_into_these_in_ωB97M-V_eV": 4.31}, {"dissociative attachment": "e⁻ + IrF3Cl → IrF3 + Cl⁻", "eV": {"ωB97M-V": -0.81, "PBE0-D3(BJ)": -0.51, "r²SCAN-D4": -0.22, "B2GP-PLYP-D3(BJ)": -0.62, "CCSD(T)": -0.69}, "agreement": "They agree on its sign, and span 0.59 eV (73% of ωB97M-V's).", "of_which_eV": {"zero-point": -0.06, "spin–orbit": -0.17}, "dissociation_energy_of_IrF3Cl⁻_into_these_in_ωB97M-V_eV": 3.67}, {"ion pair": "e⁻ + IrF3Cl → IrF3⁺ + Cl⁻ + e⁻", "eV": {"ωB97M-V": 10.03, "PBE0-D3(BJ)": 10.23, "r²SCAN-D4": 10.41, "B2GP-PLYP-D3(BJ)": 10.12, "CCSD(T)": 10.13}, "agreement": "They agree on its sign, and span 0.38 eV (4% of ωB97M-V's).", "of_which_eV": {"zero-point": -0.04, "spin–orbit": -0.41}}]}], "notes": ["In ωB97M-V the lowest dissociative ionisation here is e⁻ + IrF3Cl → IrF3⁺ + Cl + 2 e⁻, at 13.62 eV. It's the lowest in the other methods too.", "In ωB97M-V the lowest dissociative attachment here is e⁻ + IrF3Cl → IrF3 + Cl⁻, at -0.81 eV. It's the lowest in the other methods too."]}, "structures": [{"species": "IrF3Cl", "spin": "quartet", "⟨S²⟩_in_ωB97M-V": 3.76, "spins_relaxed": ["doublet", "quartet", "sextet"], "starts_relaxed": {"by the learned potential": 42, "by DFT": 17}, "in_ωB97X-D3(BJ)": {"parts": [{"part": "Ir", "count": 1, "Hirshfeld_charge_e": 0.6, "Hirshfeld_spin": 2.06}, {"part": "F", "count": 2, "distances_Å": {"Ir–F": 1.839}, "Hirshfeld_charge_e": -0.18, "Hirshfeld_spin": 0.21}, {"part": "F", "count": 1, "distances_Å": {"Ir–F": 1.857}, "Hirshfeld_charge_e": -0.19, "Hirshfeld_spin": 0.2}, {"part": "Cl", "count": 1, "distances_Å": {"Ir–Cl": 2.181}, "Hirshfeld_charge_e": -0.05, "Hirshfeld_spin": 0.31}], "angles_degrees": {"Cl–Ir–F": [92, 180], "F–Ir–F": [88, 177]}, "zero_point_energy_eV": 0.219, "harmonic_wavenumbers_cm⁻¹": "90 188 189 258 276 436 664 712 719", "atoms_Å": "Ir 0.000 0.000 0.000; F -0.385 -1.061 1.452; F -1.821 0.085 -0.357; F 0.284 1.069 -1.470; Cl 2.139 -0.105 0.412"}}, {"species": "IrF3Cl⁺", "spin": "singlet", "spins_relaxed": ["singlet", "triplet", "quintet"], "electronic_energies_of_other_low_spins_over_this_one_eV": {"triplet": {"ωB97M-V": 0.08, "PBE0-D3(BJ)": -0.04, "r²SCAN-D4": -0.15, "B2GP-PLYP-D3(BJ)": 0.04}, "quintet": {"ωB97M-V": 0.23, "PBE0-D3(BJ)": 0.01, "r²SCAN-D4": -0.14, "B2GP-PLYP-D3(BJ)": 0.17}}, "starts_relaxed": {"by the learned potential": 60, "by DFT": 23}, "in_ωB97X-D3(BJ)": {"parts": [{"part": "Ir", "count": 1, "Hirshfeld_charge_e": 0.95}, {"part": "F", "count": 3, "distances_Å": {"Ir–F": 1.792}, "Hirshfeld_charge_e": -0.04}, {"part": "Cl", "count": 1, "distances_Å": {"Ir–Cl": 2.167}, "Hirshfeld_charge_e": 0.15}], "angles_degrees": {"Cl–Ir–F": [100], "F–Ir–F": [117]}, "zero_point_energy_eV": 0.211, "harmonic_wavenumbers_cm⁻¹": "93 96 132 157 157 446 770 776 776", "atoms_Å": "Ir 0.000 0.000 0.000; F -0.211 -0.013 1.780; F -1.137 -0.992 -0.967; F 0.596 1.519 -0.742; Cl 1.785 -1.217 -0.175"}}, {"species": "IrF3Cl⁻", "spin": "triplet", "⟨S²⟩_in_ωB97M-V": 2.01, "spins_relaxed": ["singlet", "triplet", "quintet"], "electronic_energies_of_other_low_spins_over_this_one_eV": {"singlet": {"ωB97M-V": 0.37, "PBE0-D3(BJ)": 0.36, "r²SCAN-D4": 0.33, "B2GP-PLYP-D3(BJ)": 0.4, "note": "This is a mixture of spins (⟨S²⟩ is 1.00 in ωB97M-V), so the pure singlet's gap may differ much. It's probably about twice as large."}}, "starts_relaxed": {"by the learned potential": 44, "by DFT": 17}, "in_ωB97X-D3(BJ)": {"parts": [{"part": "Ir", "count": 1, "Hirshfeld_charge_e": 0.26, "Hirshfeld_spin": 1.57}, {"part": "F", "count": 2, "distances_Å": {"Ir–F": 1.867}, "Hirshfeld_charge_e": -0.27, "Hirshfeld_spin": 0.16}, {"part": "F", "count": 1, "distances_Å": {"Ir–F": 1.946}, "Hirshfeld_charge_e": -0.36, "Hirshfeld_spin": 0.05}, {"part": "Cl", "count": 1, "distances_Å": {"Ir–Cl": 2.297}, "Hirshfeld_charge_e": -0.36, "Hirshfeld_spin": 0.05}], "angles_degrees": {"Cl–Ir–F": [91, 180], "F–Ir–F": [89, 178]}, "zero_point_energy_eV": 0.193, "harmonic_wavenumbers_cm⁻¹": "145 162 200 220 250 345 539 612 642", "atoms_Å": "Ir 0.000 0.000 0.000; F -0.373 -1.002 1.531; F -1.909 0.080 -0.367; F 0.303 1.005 -1.544; Cl 2.254 -0.095 0.430"}}], "notes_on_the_results": {"doubts": ["The spin–orbit shift, which is only rough for a transition metal's ions, is 0.45 eV for e⁻ + IrF3Cl → IrF3⁺ + Cl + 2 e⁻ (and over 0.3 eV for 1 more threshold).", "The methods disagree on the spin of IrF3Cl⁺: the triplet is lower in PBE0-D3(BJ) and r²SCAN-D4, by up to 0.15 eV. The relaxed IrF3Cl⁺ is taken as the singlet in every method.", "The methods disagree on the spin of IrF3Cl⁺: the quintet is lower in r²SCAN-D4, by up to 0.14 eV. The relaxed IrF3Cl⁺ is taken as the singlet in every method.", "The doublet of IrF2Cl⁺ lies too close to its quartet to be sure of its spin.", "The methods disagree on the spin of IrF2Cl⁻: the quartet is lower in r²SCAN-D4, by up to 0.10 eV. The relaxed IrF2Cl⁻ is taken as the doublet in every method.", "The methods disagree on the spin of IrF3⁺: the quartet is lower in PBE0-D3(BJ) and r²SCAN-D4, by up to 0.18 eV. The relaxed IrF3⁺ is taken as the doublet in every method.", "The doublet of IrF3⁻ lies too close to its quartet to be sure of its spin."]}, "run_times": ["search over shapes, conformers and spins, with the learned potential OrbMol-v2, 2 runs (4 to 5 atoms): 20 s each on 4 vCPUs (AMD EPYC).", "ωB97X-D3(BJ) relaxations of a neutral species, with its vibrations, and its single points in four functionals and with spin–orbit coupling, and its ions at that structure, its Hartree–Fock orbitals and its dipole in small fields, in PySCF (5 atoms): 1,314 s on 8 vCPUs (AMD EPYC).", "CCSD(T) in a quadruple-zeta basis, in PySCF, 18 runs (4 to 5 atoms): 264 to 2,231 s each on 16 vCPUs (AMD EPYC, Intel Xeon).", "search over the ions' shapes, conformers and spins, with the learned potential OrbMol-v2, 3 runs (4 to 5 atoms): 24 to 40 s each on 4 vCPUs (AMD EPYC).", "ωB97X-D3(BJ) relaxations of a cation, with its vibrations, and its single points in four functionals and with spin–orbit coupling, in PySCF (5 atoms): 1,219 s on 8 vCPUs (AMD EPYC).", "ωB97X-D3(BJ) relaxations of an anion, with its vibrations, and its single points in four functionals and with spin–orbit coupling, in PySCF (5 atoms): 1,511 s on 8 vCPUs (AMD EPYC).", "ωB97X-D3(BJ) relaxations of a neutral species, with its vibrations, and its single points in four functionals and with spin–orbit coupling, and its ions at that structure, its Hartree–Fock orbitals and its dipole in small fields, in PySCF, 4 runs (1 to 4 atoms): 14 to 1,879 s each on 4 vCPUs (AMD EPYC, Intel Xeon).", "ωB97X-D3(BJ) relaxations of a cation, with its vibrations, and its single points in four functionals and with spin–orbit coupling, in PySCF, 4 runs (1 to 4 atoms): 10 to 1,497 s each on 4 vCPUs (AMD EPYC).", "ωB97X-D3(BJ) relaxations of an anion, with its vibrations, and its single points in four functionals and with spin–orbit coupling, in PySCF, 4 runs (1 to 4 atoms): 13 to 1,180 s each on 4 vCPUs (AMD EPYC).", "CCSD(T) in a quadruple-zeta basis, in PySCF, 6 runs (1 atoms): 6 to 10 s each on 4 vCPUs (AMD EPYC)."]}